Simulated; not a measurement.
{"formula": "Pd3Zn5", "space_group": "Cmmm", "property": "relaxed structure and formation energy", "method": {"name": "r²SCAN", "program": "dft", "known_error": "On alloys and other crystals with few anions or none in our tests, it missed measured formation enthalpies by 0.05 eV per atom and volumes by 1.5% on average. Its competing phases and elements may have used any of our builds. Put on one zero, their energies agreed within 0.13 meV per atom in nine of ten, but about one magnetic run in fifty ended in another state."}, "notes": ["A learned potential took the relaxation's first steps, and DFT finished it. No distortion of lower symmetry was looked for, except any that an order of spins or orbitals brings, so the crystal may be unstable against one.", "The hull is built from a list of measured and predicted phases of these elements, in the same method. Most of those were relaxed by a learned potential and then loosely by DFT, which in a few left the potential's cell as it was.", "In our tests the cohesive energies of 22 transition metals missed by 0.4 eV per atom on average, and a compound carries its elements' errors in proportion.", "The states at the Fermi level are averaged over about 0.1 eV.", "A label such as Pd1 counts that element's sites, in the structure's order.", "The formation energy is relative to fcc Pd (ferromagnetic in r²SCAN, unlike the real metal; the moments lower that metal by about 10 meV per Pd atom) and hcp Zn."], "caution": "Some of these results are doubtful; see the notes after them.", "structure": {"cell": {"a": 7.423, "b": 7.535, "c": 4.006}, "sites": [["Pd", "2a", 0, 0, 0], ["Pd", "4h", 0.2833, 0, 0.5], ["Zn", "2b", 0.5, 0, 0], ["Zn", "4e", 0.25, 0.25, 0], ["Zn", "4j", 0, 0.2211, 0.5]], "relaxed_in": "r²SCAN", "before_relaxation": {"source": "a calculated one from the Alexandria database", "space_group": "Cmmm", "cell": {"a": 7.498, "b": 7.658, "c": 4.054}, "sites": [["Pd", "2a", 0, 0, 0], ["Pd", "4h", 0.2834, 0, 0.5], ["Zn", "2b", 0.5, 0, 0], ["Zn", "4e", 0.25, 0.25, 0], ["Zn", "4j", 0, 0.2206, 0.5]]}}, "values": {"formation_energy_eV_per_atom": -0.468, "energy_above_hull_meV_per_atom": 18, "cohesive_energy_eV_per_atom": 2.93, "band_gap_eV": 0.0, "states_at_fermi_level_per_eV_per_atom": 0.33, "unenhanced_sommerfeld_coefficient_mJ_per_K2_per_mol_of_atoms": 0.79, "density_g_per_cm3": 9.58, "volume_Å3_per_atom": 14.0, "magnetic_order": "none", "dimensions_of_bonding": 3, "is_polar": false, "nearest_neighbours_Å": {"Pd–Zn": 2.57}, "neighbours": {"Pd1": "8 Zn (4 at 2.61 and 4 at 2.64 Å) and 4 Pd at 2.90 Å [cuboctahedron]", "Pd2": "10 Zn at 2.57 to 2.76 Å and 2 Pd at 2.90 Å", "Zn1": "4 Pd at 2.57 Å and 8 Zn (4 at 2.64 and 4 at 2.90 Å) [cuboctahedron]", "Zn2": "6 Pd (2 at 2.64 and 4 at 2.76 Å) and 6 Zn (2 at 2.64 and 4 at 2.74 Å) [cuboctahedron]", "Zn3": "6 Pd (2 at 2.61, 2 at 2.65 and 2 at 2.68 Å) and 6 Zn (4 at 2.74 and 2 at 2.90 Å)"}, "lowest_mixture_of_other_formulas": [{"formula": "PdZn", "space_group": "P4/mmm", "share_of_atoms": 0.5, "formation_energy_eV_per_atom": -0.596, "structure_is_from": "the Materials Project"}, {"formula": "PdZn3", "space_group": "I4/mmm", "share_of_atoms": 0.5, "formation_energy_eV_per_atom": -0.376, "structure_is_from": "the Materials Project"}], "energy_above_that_mixture_meV_per_atom": 18}, "notes_on_the_results": {"notes": ["Learned potentials relaxed some other structures of this formula and put them higher, and DFT didn't calculate them, so one may still be lower. The nearest is in space group P4/mmm, and is estimated to lie about 30 meV per atom higher.", "The relaxed crystal is itself among the listed phases, one from Alexandria.", "No lower state came from starting with parallel spins."]}, "run_times": {"relaxation_and_ground_state": ["The learned potential PET-MAD, first guess at the structure, which DFT may not use (8 atoms): 11 s on 4 vCPUs (AMD EPYC).", "r²SCAN single point, 5 runs (8 atoms): from 7 s (72 k-points, spin-polarised) to 19 s (800 k-points) on 4 vCPUs (AMD EPYC), summing to 65 s.", "r²SCAN relaxation, 2 runs (8 atoms): 9 s (336 k-points, 6 steps) and 16 s (800 k-points, 7 steps) on 16 vCPUs (AMD EPYC).", "r²SCAN single point with band energies (8 atoms, 384 k-points, bands at 322 k-points): 5 s on 16 vCPUs (AMD EPYC).", "Together these used 13 vCPU-minutes."]}}